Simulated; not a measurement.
{"material": "amorphous HfO₂", "defect": "interstitial Cu", "method": "These results are calculated by density functional theory, in the hybrid HSE06 unless a key names another functional. The film is modelled by 6 periodic cells, with no surface, which were chosen from 12 for a low energy and a wide gap. First the learned potential PET-MAD-S 1.6 quenched them from the melt at about 70 K/ps, with springs to keep hot anions from pairing. r²SCAN then aged each by keeping whichever of over 100 local disturbances lowered it, and r²SCAN+rVV10 relaxed it to zero stress. Plain r²SCAN then relaxed its atoms once more. Each site is a random hollow of a cell. The film only relaxes about the defect, and isn't melted or annealed with it, so an impurity that was there during growth may be bonded otherwise. The search can move the defect by a bond or more, and to another place at each charge. Our plane-wave PAW DFT code relaxed each charge at fixed volume and spin, first in r²SCAN (500 eV) from distorted starts and from the neighbouring charges' structures, and then in HSE06 (450 eV) from the best of those, at Γ. Spin–orbit coupling and zero-point motion are left out. Charged cells have Kumagai and Oba's correction, and vertical levels that of Gake et al., both in our own code, with the film's dielectric constants from perturbation theory in r²SCAN, at Γ in one to three of its cells.", "known_error": "In our tests, mostly on vacancies, H and main-group guests in oxides and nitrides, a site's thermodynamic level in HSE06 moved by 0.05 eV in VASP at the same structures (root mean square), by 0.2 in a cell four times as large, and by 0.2 with 60% more starts, which moved a mean of six sites by 0.1. Most hardly moved, and a few by 1 eV or more. Those starts moved HSE06's vertical levels by 0.4 eV, and formation energies in both HSE06 and r²SCAN by 0.2, apart from two sites in Si₃N₄. Where we compared them, HSE06's gaps of such cells lay from about 1.5 eV under measured ones (SiO₂ and AlN) to about 1 over (Nb₂O₅), so whether a level near an edge is in a real film's gap isn't settled.", "check_against_measurements": "In HSE06, eleven vertical levels in amorphous oxides were 0.9 eV from measured absorption, photoemission and detrapping energies (root mean square), which misses our bar of 0.6, though an absorption also has the attraction that these leave out. The error in a change was 1.2 eV, against 2.1 for predicting none. HSE06's thermodynamic levels in two silicate glasses failed against redox potentials in melts: under 80% of pairs were in order, and changes were worse than predicting none. A melt compensates each charge and these cells don't, and the errors follow the defect's charge, by about 1 eV for each unit.", "definitions": "A level is the Fermi level at which two relaxed charges are equal in energy, whatever barrier lies between them. A vertical level keeps the atoms of its first charge, and has no attraction between electron and hole. Each method's edges are its own highest filled and lowest empty levels of the same cell with nothing added. They can be tail states, and they and the film's own traps can lie on the miscoordinated atoms that a fast quench leaves. U is the level at which a charge gains an electron less that at which it loses one. It is given only at sites where every carrier is on or beside the defect, and the spin on the Cu changes in both steps with no bond between anions made or broken, so its mean needn't be the difference of the mean levels. A carrier counts as spread if under about half of it lies in a sphere of 15 atoms' volume. So small a cell can't hold a shallow, hydrogen-like state. A state with no unpaired electron is spin-restricted. Each method has its own state of each charge, which is the lowest that it found, except that one with a spread carrier has to be 0.7 eV lower to count, and one with a carrier trapped elsewhere 0.5 eV. Charges that weren't tried can be lower, as the film itself can trap further carriers. A bond is any contact within 0.45 Å of the covalent radii's sum that no third atom bridges at over 80°. Formation energies have the Fermi level at the method's own valence edge, and exchange atoms with fcc Cu. They leave out what the glass itself gained, where undoing the defect shows a gain. If the Cu held all the change, its formal valence would be the charge. An atom's spin or share is that in its Voronoi cell.", "charges_tried": ["+3", "+2", "+1", "0", "−1"], "site": "5 of 6", "place_angstrom": [9.63, 3.94, 9.91], "the_host_cells_atoms_by_number_of_bonds_in_r2scan": {"Hf": {"5": 1, "6": 17, "7": 16, "8": 1, "9": 1}, "O": {"2": 2, "3": 48, "4": 22}}, "structure_before_relaxing_made_from_the_r2scan_host": {"lattice_angstrom": [[11.121, 0.202, -0.323], [0.203, 11.042, -0.149], [-0.323, -0.149, 10.817]], "positions_angstrom": {"Hf1": [4.98, 5.27, 3.17], "Hf2": [10.66, 5.91, 9.07], "Hf3": [10.78, 9.32, 4.62], "Hf4": [8.72, 0.39, 9.89], "Hf5": [2.32, 7.56, 9.04], "Hf6": [1.1, 0.61, 3.82], "Hf7": [5.89, 2.84, 9.09], "Hf8": [9.4, 3.11, 7.99], "Hf9": [2.0, 3.44, 8.98], "Hf10": [10.93, 4.09, 4.29], "Hf11": [3.6, 10.79, 1.56], "Hf12": [7.27, 9.58, 3.83], "Hf13": [7.41, 6.51, 8.43], "Hf14": [3.95, 2.83, 0.96], "Hf15": [3.06, 3.45, 5.33], "Hf16": [5.07, 8.08, 0.46], "Hf17": [4.77, 7.04, 6.09], "Hf18": [9.9, 5.91, 1.85], "Hf19": [1.32, 6.04, 6.31], "Hf20": [1.15, 1.34, 0.29], "Hf21": [9.69, 2.65, 1.61], "Hf22": [2.74, 8.35, 3.7], "Hf23": [10.43, 8.99, 8.41], "Hf24": [6.66, 0.23, 1.15], "Hf25": [2.11, 5.66, 0.87], "Hf26": [8.87, 1.4, 5.24], "Hf27": [3.83, 10.67, 5.91], "Hf28": [0.79, 0.04, 7.75], "Hf29": [7.2, 9.42, 6.94], "Hf30": [5.41, 1.33, 4.02], "Hf31": [8.52, 8.48, 0.38], "Hf32": [6.93, 5.32, 0.62], "Hf33": [4.43, 10.72, 9.2], "Hf34": [6.43, 3.91, 5.71], "Hf35": [0.59, 8.79, 1.26], "Hf36": [8.18, 6.65, 5.09], "O37": [8.67, 4.35, 1.07], "O38": [10.14, 7.97, 1.64], "O39": [5.57, 1.1, 10.1], "O40": [9.6, 5.77, 3.84], "O41": [1.12, 7.64, 5.08], "O42": [0.56, 7.69, 10.29], "O43": [5.56, 6.47, 1.66], "O44": [5.19, 10.17, 0.38], "O45": [9.01, 8.42, 4.2], "O46": [1.25, 2.38, 4.8], "O47": [3.94, 3.25, 9.78], "O48": [5.96, 7.8, 7.59], "O49": [0.91, 9.47, 3.23], "O50": [6.46, 4.76, 9.46], "O51": [1.7, 5.43, 9.55], "O52": [2.92, 0.15, 7.9], "O53": [0.31, 6.98, 7.92], "O54": [10.58, -0.02, 9.11], "O55": [3.12, 10.57, 3.61], "O56": [3.07, 6.75, 7.3], "O57": [9.07, 7.45, 9.44], "O58": [3.5, 6.95, 0.02], "O59": [9.49, 2.67, 3.74], "O60": [3.82, 1.52, 5.39], "O61": [0.0, 3.83, 8.78], "O62": [4.81, 3.33, 3.99], "O63": [5.56, 10.47, 4.6], "O64": [1.73, 7.18, 2.15], "O65": [0.06, 5.55, 0.54], "O66": [4.97, 1.23, 2.02], "O67": [7.13, 9.21, 1.81], "O68": [4.55, 5.03, 5.66], "O69": [10.21, 1.58, 6.78], "O70": [8.44, 3.38, 6.28], "O71": [6.57, 8.01, 5.03], "O72": [6.51, 7.24, 10.26], "O73": [10.36, 2.31, -0.39], "O74": [5.53, 10.49, 7.42], "O75": [10.8, 5.14, 6.0], "O76": [7.87, 2.03, 8.84], "O77": [2.0, 3.34, 0.27], "O78": [7.16, 0.42, 3.14], "O79": [8.53, 7.67, 6.91], "O80": [7.39, 10.06, 10.35], "O81": [1.75, 4.89, 4.66], "O82": [3.7, 8.69, 5.56], "O83": [8.36, -1.0, 8.35], "O84": [6.99, 5.67, 6.59], "O85": [2.42, 1.56, 2.18], "O86": [3.38, 4.58, 2.01], "O87": [4.05, 6.82, 4.01], "O88": [1.18, 1.61, 9.02], "O89": [6.84, 5.29, 4.09], "O90": [5.77, 3.83, 1.31], "O91": [3.92, 8.78, 2.04], "O92": [2.39, 3.99, 7.09], "O93": [8.87, 5.04, 8.53], "O94": [8.27, 1.39, 0.86], "O95": [10.12, 9.84, -0.04], "O96": [8.08, 10.58, 5.48], "O97": [11.11, 1.24, 1.8], "O98": [1.44, 9.28, 8.47], "O99": [1.82, 10.35, 0.72], "O100": [5.49, 3.0, 7.24], "O101": [10.67, 9.74, 6.53], "O102": [1.69, 10.79, 5.66], "O103": [6.91, 2.06, 5.01], "O104": [10.45, 11.26, 4.11], "O105": [3.31, 0.96, -0.1], "O106": [8.13, 6.72, 1.45], "O107": [3.96, 8.71, 9.39], "O108": [11.02, 4.19, 2.27], "Cu109": [9.63, 3.94, 9.91]}}, "gap_in_hse06_ev": 5.72, "gap_in_r2scan_ev": 4.56, "levels": [{"charges": "+3/+2", "above_valence_edge_in_hse06_ev": 0.64, "below_conduction_edge_in_hse06_ev": 5.07, "above_valence_edge_in_r2scan_ev": 0.37}, {"charges": "+2/+1", "above_valence_edge_in_hse06_ev": 2.32, "below_conduction_edge_in_hse06_ev": 3.4, "above_valence_edge_in_r2scan_ev": 1.58}, {"charges": "+1/0", "above_valence_edge_in_hse06_ev": 4.98, "below_conduction_edge_in_hse06_ev": 0.73, "above_valence_edge_in_r2scan_ev": 4.06}, {"charges": "0/−1", "above_valence_edge_in_hse06_ev": 4.0, "below_conduction_edge_in_hse06_ev": 1.71, "above_valence_edge_in_r2scan_ev": 3.01}, {"charges": "+1/−1", "above_valence_edge_in_hse06_ev": 4.49, "below_conduction_edge_in_hse06_ev": 1.22, "above_valence_edge_in_r2scan_ev": 3.54}], "vertical_levels": [{"from_charge": "+3", "to_charge": "+2", "above_valence_edge_in_hse06_ev": 1.83, "below_conduction_edge_in_hse06_ev": 3.88}, {"from_charge": "+2", "to_charge": "+3", "above_valence_edge_in_hse06_ev": -0.43, "below_conduction_edge_in_hse06_ev": 6.15, "notes_on_hse06": ["Here it lies within the valence band."]}, {"from_charge": "+2", "to_charge": "+1", "above_valence_edge_in_hse06_ev": 4.01, "below_conduction_edge_in_hse06_ev": 1.7}, {"from_charge": "+1", "to_charge": "+2", "above_valence_edge_in_hse06_ev": 0.82, "below_conduction_edge_in_hse06_ev": 4.9}, {"from_charge": "−1", "to_charge": "0", "above_valence_edge_in_hse06_ev": 2.6, "below_conduction_edge_in_hse06_ev": 3.12}], "u_by_charge_in_hse06_ev": {"+2": 1.67, "+1": 2.67, "0": -0.98}, "states_in_hse06": [{"charge": "+3", "unpaired_electrons": 0, "carriers": "on or beside the defect", "lowest_of_the_charges_tried_at_fermi_levels": "below 0.64 eV", "formation_energy_in_r2scan_ev": -2.67, "correction_included_in_hse06_ev": 1.22, "bonds_of_the_added_Cu": "O at 1.78, O at 1.82, O at 1.82, O at 1.90 Å", "other_minima": [{"uncorrected_energy_over_this_in_hse06_ev": 0.19, "unpaired_electrons": 2, "carriers": "some trapped elsewhere in the film"}, {"uncorrected_energy_over_this_in_hse06_ev": 0.21, "unpaired_electrons": 2}], "unpaired_electrons_tried_in_either_method": [0, 2], "starts": {"HSE06": 4, "r²SCAN": 17}, "largest_force_ev_per_angstrom": 0.028, "relaxed_positions_of_atoms_that_moved_over_0.15_angstrom": {"Hf3": [10.73, 9.18, 4.56], "Hf4": [8.6, 0.45, 9.68], "Hf8": [9.42, 3.48, 7.31], "Hf10": [10.8, 3.98, 4.35], "Hf12": [7.22, 9.43, 3.83], "Hf13": [7.2, 6.56, 8.45], "Hf18": [10.4, 6.28, 2.11], "Hf20": [1.26, 1.42, 0.37], "Hf26": [8.77, 1.09, 4.96], "Hf29": [7.07, 9.36, 6.91], "Hf34": [6.25, 4.0, 5.67], "Hf36": [8.14, 6.49, 5.17], "O37": [8.49, 3.89, 0.48], "O38": [10.11, 8.32, 1.75], "O39": [5.74, 1.08, 10.06], "O40": [9.86, 5.88, 4.08], "O45": [8.94, 8.27, 4.21], "O48": [5.84, 7.92, 7.72], "O50": [6.32, 4.85, 9.48], "O51": [1.6, 5.36, 9.4], "O54": [10.4, 0.14, 8.86], "O59": [9.34, 2.63, 3.71], "O61": [-0.32, 3.72, 9.11], "O64": [1.36, 6.95, 2.15], "O68": [4.35, 5.02, 5.47], "O69": [9.98, 1.84, 6.36], "O70": [8.33, 4.41, 5.95], "O73": [10.44, 2.39, -0.23], "O75": [10.87, 4.7, 6.33], "O76": [8.03, 2.23, 8.63], "O78": [7.3, 0.4, 3.23], "O79": [8.39, 7.5, 6.94], "O81": [1.54, 4.86, 4.69], "O84": [6.42, 5.78, 6.7], "O91": [3.67, 8.72, 1.92], "O93": [8.78, 5.04, 8.73], "O94": [8.4, 1.21, 0.82], "O95": [10.24, 9.8, -0.3], "O96": [8.09, 10.4, 5.43], "O103": [6.99, 2.12, 5.2], "O104": [10.47, 11.1, 3.95], "O106": [8.59, 6.45, 1.29], "O108": [10.77, 4.24, 2.31], "Cu109": [9.44, 3.77, 9.98]}}, {"charge": "+2", "unpaired_electrons": 1, "carriers": "on or beside the defect", "lowest_of_the_charges_tried_at_fermi_levels": "above 0.64 eV and below 2.32 eV", "formation_energy_in_r2scan_ev": -2.3, "correction_included_in_hse06_ev": 0.65, "bonds_of_the_added_Cu": "O at 1.88, O at 1.91, O at 1.97, O at 2.06, O at 2.42 Å", "atoms_with_most_spin": [{"atom": "Cu109", "spin": 0.7}], "unpaired_electrons_tried_in_either_method": [1], "starts": {"HSE06": 2, "r²SCAN": 12}, "largest_force_ev_per_angstrom": 0.017, "relaxed_positions_of_atoms_that_moved_over_0.15_angstrom": {"Hf3": [10.73, 9.18, 4.55], "Hf4": [8.65, 0.5, 9.71], "Hf8": [9.46, 3.53, 7.31], "Hf13": [7.24, 6.57, 8.46], "Hf18": [10.38, 6.28, 2.08], "Hf26": [8.79, 1.11, 4.97], "Hf34": [6.27, 4.01, 5.66], "Hf36": [8.15, 6.49, 5.17], "O37": [8.48, 3.94, 0.62], "O38": [10.11, 8.34, 1.76], "O40": [9.84, 5.88, 4.03], "O45": [8.94, 8.28, 4.21], "O48": [5.85, 7.93, 7.7], "O54": [10.42, 0.1, 8.83], "O61": [-0.22, 3.76, 9.03], "O64": [1.34, 6.96, 2.14], "O68": [4.36, 5.03, 5.49], "O69": [9.99, 1.85, 6.38], "O70": [8.35, 4.4, 5.91], "O73": [10.42, 2.25, -0.27], "O75": [10.88, 4.74, 6.25], "O76": [8.02, 2.26, 8.65], "O78": [7.29, 0.41, 3.23], "O79": [8.4, 7.55, 6.93], "O81": [1.58, 4.87, 4.68], "O84": [6.46, 5.8, 6.69], "O89": [6.75, 5.42, 4.07], "O91": [3.7, 8.74, 1.94], "O94": [8.39, 1.23, 0.84], "O95": [10.24, 9.82, -0.29], "O96": [8.1, 10.42, 5.43], "O103": [7.0, 2.13, 5.2], "O104": [10.49, 11.11, 3.97], "O106": [8.58, 6.51, 1.28], "O108": [10.82, 4.25, 2.29], "Cu109": [9.43, 3.77, 10.02]}}, {"charge": "+1", "unpaired_electrons": 0, "carriers": "on or beside the defect", "lowest_of_the_charges_tried_at_fermi_levels": "above 2.32 eV and below 4.49 eV", "formation_energy_in_r2scan_ev": -0.72, "correction_included_in_hse06_ev": 0.27, "bonds_of_the_added_Cu": "O at 2.03, O at 2.05, O at 2.09, O at 2.21 Å", "other_minima": [{"uncorrected_energy_over_this_in_hse06_ev": 0.31, "unpaired_electrons": 0}], "unpaired_electrons_tried_in_either_method": [0, 2], "starts": {"HSE06": 3, "r²SCAN": 15}, "largest_force_ev_per_angstrom": 0.011, "relaxed_positions_of_atoms_that_moved_over_0.15_angstrom": {"Hf3": [10.75, 9.14, 4.6], "Hf4": [8.67, 0.53, 9.73], "Hf8": [9.53, 3.56, 7.33], "Hf13": [7.26, 6.57, 8.45], "Hf26": [8.82, 1.13, 4.99], "Hf30": [5.56, 1.34, 4.09], "Hf34": [6.29, 4.0, 5.67], "Hf36": [8.15, 6.47, 5.17], "O40": [9.73, 5.76, 3.93], "O45": [8.96, 8.26, 4.22], "O48": [5.87, 7.93, 7.69], "O54": [10.47, 0.05, 8.92], "O68": [4.38, 5.03, 5.5], "O69": [9.99, 1.79, 6.46], "O70": [8.34, 4.38, 5.93], "O75": [10.86, 4.76, 6.15], "O76": [7.97, 2.25, 8.66], "O78": [7.31, 0.43, 3.22], "O79": [8.42, 7.55, 6.93], "O84": [6.47, 5.79, 6.69], "O95": [10.21, 9.83, -0.18], "O96": [8.08, 10.43, 5.43], "O103": [7.01, 2.12, 5.21], "O104": [10.47, 11.07, 4.0], "Cu109": [8.88, 3.73, 10.03]}}, {"charge": "0", "unpaired_electrons": 1, "carriers": "on or beside the defect", "formation_energy_in_r2scan_ev": 3.34, "bonds_of_the_added_Cu": "O at 2.11, O at 2.11, O at 2.16, O at 2.17 Å", "atoms_with_most_spin": [{"atom": "Hf7", "spin": 0.26, "from_the_added_atom_angstrom": 2.9, "bonds": "O at 1.92, O at 2.04, O at 2.13, O at 2.15, O at 2.33 Å"}, {"atom": "Cu109", "spin": 0.22}, {"atom": "Hf32", "spin": 0.15, "from_the_added_atom_angstrom": 2.8, "bonds": "O at 2.01, O at 2.03, O at 2.03, O at 2.08, O at 2.08, O at 2.80 Å"}], "unpaired_electrons_tried_in_either_method": [1], "starts": {"HSE06": 2, "r²SCAN": 15}, "largest_force_ev_per_angstrom": 0.038, "relaxed_positions_of_atoms_that_moved_over_0.15_angstrom": {"Hf3": [10.76, 9.15, 4.59], "Hf4": [8.69, 0.55, 9.73], "Hf8": [9.47, 3.53, 7.39], "Hf13": [7.21, 6.62, 8.47], "Hf26": [8.84, 1.15, 5.0], "Hf30": [5.56, 1.36, 4.09], "Hf34": [6.29, 4.02, 5.69], "Hf36": [8.14, 6.48, 5.18], "O37": [8.66, 4.3, 1.3], "O48": [5.84, 7.97, 7.63], "O50": [6.12, 5.07, 9.43], "O54": [10.51, 0.07, 8.95], "O61": [-0.12, 3.83, 8.9], "O68": [4.38, 5.03, 5.55], "O69": [10.03, 1.83, 6.44], "O70": [8.35, 4.38, 5.95], "O72": [6.51, 7.57, 10.2], "O75": [10.85, 4.81, 6.17], "O76": [8.04, 2.2, 8.57], "O78": [7.31, 0.45, 3.23], "O84": [6.51, 5.85, 6.64], "O89": [6.75, 5.43, 4.06], "O90": [5.69, 3.86, 1.44], "O93": [8.74, 5.12, 8.6], "O95": [10.22, 9.83, -0.19], "O100": [5.54, 3.15, 7.28], "O103": [7.02, 2.14, 5.19], "O104": [10.48, 11.08, 4.01], "O106": [8.23, 6.66, 1.14], "Cu109": [8.58, 3.63, 10.09]}}, {"charge": "−1", "unpaired_electrons": 0, "carriers": "on or beside the defect", "lowest_of_the_charges_tried_at_fermi_levels": "above 4.49 eV", "formation_energy_in_r2scan_ev": 6.35, "correction_included_in_hse06_ev": -0.08, "bonds_of_the_added_Cu": "O at 2.00, O at 2.23, Hf at 2.69, Hf at 2.69, Hf at 2.73 Å", "unpaired_electrons_tried_in_either_method": [0], "starts": {"HSE06": 3, "r²SCAN": 18}, "largest_force_ev_per_angstrom": 0.025, "relaxed_positions_of_atoms_that_moved_over_0.15_angstrom": {"Hf1": [5.02, 5.29, 3.01], "Hf2": [10.52, 5.95, 9.21], "Hf3": [10.62, 9.0, 4.1], "Hf4": [8.73, 0.46, 9.7], "Hf7": [5.78, 3.11, 9.27], "Hf8": [9.48, 3.49, 7.38], "Hf9": [1.82, 3.37, 9.03], "Hf10": [10.91, 3.9, 4.36], "Hf12": [7.13, 9.43, 3.78], "Hf13": [7.22, 6.64, 8.51], "Hf18": [9.98, 5.98, 2.08], "Hf19": [1.11, 6.11, 6.23], "Hf20": [1.19, 1.38, 0.44], "Hf23": [10.13, 8.91, 7.87], "Hf26": [8.84, 1.07, 4.94], "Hf29": [6.96, 9.42, 6.83], "Hf30": [5.55, 1.36, 4.11], "Hf31": [8.61, 8.62, 0.3], "Hf32": [7.2, 5.09, 0.73], "Hf36": [8.13, 6.48, 5.22], "O37": [8.53, 4.47, 2.09], "O38": [10.21, 8.13, 1.92], "O40": [9.96, 5.94, 4.17], "O41": [1.1, 7.59, 4.9], "O43": [5.77, 6.48, 1.57], "O45": [8.73, 8.17, 4.05], "O47": [3.83, 3.32, 9.86], "O48": [5.76, 7.92, 7.63], "O49": [1.05, 9.45, 3.13], "O50": [6.16, 5.14, 9.55], "O52": [2.85, 0.03, 7.96], "O53": [0.05, 6.83, 7.86], "O54": [10.35, -0.17, 8.69], "O56": [2.82, 6.67, 7.19], "O58": [3.56, 6.86, -0.08], "O59": [9.5, 2.53, 3.69], "O61": [-0.24, 3.78, 9.05], "O62": [4.96, 3.36, 4.02], "O65": [0.04, 5.62, 0.7], "O68": [4.41, 4.95, 5.76], "O69": [10.09, 1.8, 6.32], "O70": [8.41, 4.36, 5.86], "O71": [6.43, 8.01, 5.1], "O72": [6.53, 7.72, 10.16], "O73": [10.4, 2.12, -0.3], "O74": [5.44, 10.62, 7.39], "O75": [10.99, 4.62, 6.26], "O76": [8.28, 2.1, 8.45], "O80": [7.46, 10.2, 10.3], "O81": [1.69, 4.83, 4.81], "O83": [8.15, -1.02, 8.2], "O84": [6.57, 5.84, 6.67], "O88": [1.08, 1.49, 9.1], "O89": [6.72, 5.46, 4.12], "O92": [2.52, 3.42, 7.21], "O93": [8.74, 5.2, 8.43], "O96": [8.04, 10.38, 5.34], "O97": [11.19, 1.39, 1.89], "O98": [1.25, 9.12, 8.23], "O100": [5.73, 3.11, 7.38], "O101": [10.54, 9.48, 6.05], "O102": [1.71, 10.94, 5.67], "O103": [7.04, 2.11, 5.18], "O104": [10.43, 10.99, 3.84], "O106": [8.51, 6.62, 0.84], "O107": [3.77, 8.8, 9.43], "Cu109": [8.39, 3.34, 10.02]}}]}